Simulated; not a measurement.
{"property": "migration barrier of a dopant or an impurity", "host": "Al2O3", "host_structure": "θ-phase", "guest": "Pt", "defect": "interstitial Pt", "charge": 0, "unpaired_electrons": 0, "choice_of_charge": "A rough first look in r²SCAN tried the charges +2, +1 and 0. This one was taken as the lowest of those over part of the gap. It needn't be the stable one at a given Fermi level.", "definition": "The highest point of the lowest path that was found on which the guest can travel without end in at least one direction, counted from the defect's lowest form (a form is a relaxed local minimum), at a fixed charge and spin. As for diffusion in equilibrium, the path needn't pass through that form, though a guest that starts there has to get out of it first. The guest may take a host atom's site while that atom stays beside it (within 3.3 Å for the lowest form, unless the path has a lower one, and about 4.7 Å on the way, or 0.3 Å more in the larger cell). It leaves out the energy to form the defect, and any trapping at others.", "method": "Plane-wave PAW DFT in our DFT code, on the host's r²SCAN lattice, with the supercell fixed and all atoms free. Forms were relaxed from many starts and joined by climbing-image elastic bands, in r²SCAN at 420 eV, in 100 sites with one mean-value k-point. The search then went on from its low forms and hops in 240 sites with the Γ point. In all it took 114 relaxations and 78 bands in r²SCAN. r²SCAN's barrier is from single points on the deciding structures, at 520 eV with one mean-value k-point. HSE06's adds to each of those the change from r²SCAN to HSE06 in the 100-site cell, where both relaxed the forms and the bands. HSE06 had no search of its own. The barrier has no spin polarisation. Single points at 420 eV, with the searches' k-points, then tested the lowest form and the highest saddle against r²SCAN's triplet and, if that lay under 2.5 eV above, against a start with opposite spins. Warnings about magnetism can come from those. There is no zero-point, thermal, spin–orbit or added dispersion term.", "known_errors": "Against measured barriers of interstitials, r²SCAN missed 13 in covalent semiconductors, mostly silicon, by 0.11 eV on average (at worst 0.75 too low); 5 of H, Li and He in TiO₂, SnO₂ and In₂O₃ by 0.42 eV on average (at worst 1.15 too low); and 10 loosely measured ones, most in nitrides, by 0.43 eV on average (at worst 1.15 too low). HSE06 did about as well. None was of a halogen or in HfO₂, ZrO₂ or Al₂O₃, and a measured barrier can include trapping or be along a harder direction. The search can miss a lower form or path. A second one, with other random starts and twice the effort, moved 3 of 97 barriers by over 0.1 eV. VASP, on the same structures, came within 0.02 eV of 18 r²SCAN barriers of closed-shell defects in hosts with a gap, on average, and 0.11 at worst.", "migration_barrier_eV": {"r2SCAN": 0.94, "HSE06": 0.95}, "r2SCAN_barrier_is_for_travel": "along [0 1 0]", "directions": {"about": "These are r²SCAN's as relaxed, and those by extent count from form A. Directions and planes are in the conventional cell, and stand for their equivalents, which together may span more dimensions than one path does. All but the lowest had a lighter search, and so are upper bounds.", "r2SCAN_barriers_by_extent_of_travel_eV": {"along [0 1 0]": 0.94, "within the (2 0 -1) plane": 3.02, "in all three dimensions": 3.46}}, "path": {"about": "Structures and energies here are r²SCAN's as relaxed, before the final single points, and energies count from form A. A letter stands for all of a form's copies by symmetry, and a hop may be taken either way. Up to five of the lowest forms are listed, with those on the path. Other atoms than those named may lie well off their sites.", "forms": {"A": {"r2SCAN_energy_eV": 0.0, "is": "Pt between the sites. Nearest to the guest are 2 O at 1.96 Å and 2 Al at 2.34 Å."}, "B": {"r2SCAN_energy_eV": 0.19, "is": "Pt between the sites. Nearest to the guest are 2 O at 2.00 Å, 4 Al at 2.28 to 2.48 Å and 2 O at 2.40 to 2.43 Å."}, "C": {"r2SCAN_energy_eV": 1.8, "is": "Pt 0.9 Å from a site of O, with a displaced Al atom 2.4 Å from it. Nearest to the guest are 1 O at 1.88 Å and 1 O at 2.09 Å."}, "D": {"r2SCAN_energy_eV": 1.85, "is": "Pt between the sites. Nearest to the guest are 2 O at 1.94 to 2.04 Å, 1 Al at 2.27 Å and 1 O at 2.39 Å."}, "E": {"r2SCAN_energy_eV": 2.26, "is": "Pt between the sites. Nearest to the guest are 2 O at 1.94 to 1.95 Å."}}, "hops": [{"hop": 1, "between": ["A", "B"], "largest_moves": "Pt by 1.1 Å", "r2SCAN_energies_along_it_eV": [0.0, 0.19, 0.94, 0.43, 0.19], "is_the_highest": true, "its_moments_or_occupations_change_on_the_way": true}], "a_sequence_of_hops_that_repeats": [1, 1], "at_the_highest_saddle": "Nearest to the guest are 1 O at 1.96 Å, 2 O at 2.17 to 2.28 Å and 3 Al at 2.28 to 2.42 Å."}, "r2SCAN_as_relaxed_by_sites_in_the_supercell_eV": {"100": 0.93, "240": 0.94, "100, for the larger cell's form and saddle": 0.98}, "structures": {"about": "The cells are the host's r²SCAN ones. The atoms are those within 4.5 Å of the guest, in Å from it, as r²SCAN relaxed them. The saddle needn't lie beside the lowest form.", "space_group": "C2/m (12)", "conventional_cell_ang": [[11.807, 0.0, 0.0], [0.0, 2.909, 0.0], [-1.365, 0.0, 5.451]], "supercell_ang": [[2.729, 8.728, -10.903], [2.729, -8.728, -10.903], [-13.171, 0.0, 5.451]], "lowest_form": ["Pt 0.00 0.00 0.00", "O 1.67 0.86 -0.56", "O -1.67 -0.85 0.59", "Al 1.76 0.77 1.33", "Al -1.79 -0.77 -1.31", "Al 1.62 -0.81 -1.82", "Al -1.64 0.80 1.84", "O -0.40 -0.80 -2.51", "O 0.37 0.79 2.54", "O 1.33 -2.27 -0.65", "O -1.35 2.26 0.68", "Al -1.59 2.14 -1.07", "Al 1.58 -2.14 1.09", "O 2.60 -0.75 1.48", "O -2.62 0.75 -1.46", "O -0.28 2.16 -2.33", "O 0.26 -2.16 2.35", "Al 1.59 2.24 -1.76", "Al -1.60 -2.24 1.78", "O 1.68 0.68 -3.09", "O -1.70 -0.69 3.12", "O 2.58 2.27 1.51", "O -2.61 -2.28 -1.48", "O 3.42 -0.77 -1.44", "Al -0.16 0.69 -3.74", "O -3.44 0.76 1.47", "Al 0.14 -0.70 3.77", "O 1.22 3.65 -0.58", "O -1.24 -3.65 0.60", "Al 1.59 3.66 1.14", "Al -1.61 -3.67 -1.11", "O 1.69 -2.20 -3.13", "O -1.71 2.20 3.16", "O 3.43 2.24 -1.46", "O -0.31 -3.66 -2.36", "O -3.44 -2.24 1.48", "Al -0.17 -2.19 -3.77", "Al 1.54 -3.69 -1.75", "O 0.29 3.65 2.39", "Al -1.56 3.69 1.78", "Al 0.15 2.19 3.80", "Al 4.27 0.73 -1.11"], "highest_saddle": ["Pt 0.00 0.00 0.00", "O 1.01 1.69 0.02", "O -1.90 -0.47 0.94", "O 0.95 -2.05 -0.29", "Al 1.43 -0.52 -1.69", "Al -2.14 -0.40 -0.91", "Al 1.36 1.13 1.65", "O -0.87 -0.46 -2.26", "Al 1.28 -1.80 1.44", "O 2.28 -0.38 1.79", "O -0.05 1.09 2.78", "Al -1.93 1.07 2.09", "O -1.62 2.51 0.95", "Al -1.92 2.48 -0.78", "O 1.35 1.01 -2.76", "O -0.06 -1.84 2.68", "Al 1.22 2.67 -1.43", "O -0.63 2.51 -2.04", "O 3.10 -0.40 -1.07", "O -2.96 1.11 -1.13", "Al -1.93 -1.90 2.09", "Al -0.53 1.03 -3.43", "O 1.35 -1.90 -2.85", "O -2.95 -1.92 -1.13", "O -1.58 -3.31 0.91", "Al 1.19 -3.41 -1.45", "Al -1.95 -3.32 -0.81", "O 2.28 2.60 1.91", "O -0.66 -3.32 -2.07", "Al -0.56 -1.86 -3.47", "O -2.04 -0.40 3.44", "Al -0.21 -0.39 4.07", "O 3.07 2.56 -1.13", "Al 3.98 1.10 -0.78", "O 0.89 4.12 -0.29", "O -3.76 1.07 1.76", "O 2.20 -3.28 1.74", "Al 1.27 3.96 1.41", "Al 4.00 -1.89 -0.77"]}, "warnings_in_any_run_including_those_set_aside": {"cutoff_below_recommended": "The cutoff of 420 eV is below the recommended 500 eV.", "changed_orbitals": "An atom's p, d or f electrons moved to other orbitals or atoms between two SCF runs.", "neb_electronic_states": "The barrier may be based on energies from two different electronic states.", "neb_end_point": "The first end point is at least 0.257 eV higher than another geometry on the same side of the energy maximum, so the barrier from this end point is underestimated.", "lost_moment": "An atom or the cell lost its initial magnetic moment."}, "run_times": ["a first look at one charge, with several r²SCAN relaxations side by side, in our DFT code (101 atoms): 251 s on 16 vCPUs (AMD EPYC).", "a stretch of the search, which is many r²SCAN relaxations and elastic bands, in our DFT code, 2 runs (101 to 241 atoms): 2,480 to 5,121 s each on 16 vCPUs (AMD EPYC).", "r²SCAN single point, in our DFT code, 2 runs (101 atoms): 14 to 16 s each on 16 vCPUs (AMD EPYC).", "r²SCAN single point, at the higher cutoff and on the finer mesh, in our DFT code, 4 runs (241 atoms): 32 to 44 s each on 16 vCPUs (AMD EPYC).", "relaxations in r²SCAN and then in HSE06, in our DFT code, 2 runs (101 atoms): 52 to 71 s each on 16 vCPUs (AMD EPYC).", "elastic bands in r²SCAN and then in HSE06, with their ends' relaxations, in our DFT code, 2 runs (101 atoms): 213 to 246 s each on 16 vCPUs (AMD EPYC).", "HSE06 single point, in our DFT code (101 atoms): 37 s on 16 vCPUs (AMD EPYC).", "r²SCAN single points that test a closed shell against spin-polarised states, in our DFT code (241 atoms): 125 s on 16 vCPUs (AMD EPYC).", "r²SCAN and HSE06 single points that test a closed shell against spin-polarised states, in our DFT code, 2 runs (101 atoms): 134 to 149 s each on 16 vCPUs (AMD EPYC)."]}